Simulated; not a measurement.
{"series": "on Si(100)-(2×1), with one NH₂ and one H on each dimer, and every NH₂ on the same side of the row: M(NMe₂)₄ binds at N–H and loses NMe₂ as HNMe₂", "what_changes": "the central atom M", "about": "These values are gathered from the members' own records, and the series may have further members that aren't given here. A pair of members is compared in the methods that have both. The methods disagree on it if two put it in opposite orders, each by more than any stated margin, and it's otherwise too close to tell if one is within that margin. Signs are counted likewise. A percentage is null where the mean size is within the margin. Agreement between methods doesn't show that they're right.", "quantities": [{"quantity": "the barrier from the lowest earlier minimum on the surface to the saddle, in eV", "methods_and_checks": ["Plane-wave PAW DFT on slabs in VASP 6.6.1, with no zero-point terms. A learned potential proposed the structures, r²SCAN+rVV10 converged them, and any other method is a single point on those. This sort of step missed our check against measurements. Against 4 measured apparent activation energies, of silanes with silica's OH and of water with Al–CH₃, with zero-point terms added, r²SCAN+rVV10 was off by 0.27 eV on average (31% of their mean size), and too low in 2. On the same structures the error was 0.26 eV (30%) in HSE06-D3(BJ), 0.28 eV (33%) in rev-vdW-DF2, 0.48 eV (56%) in RPBE. Of 5 differences over 0.3 eV between those cases, r²SCAN+rVV10 had the right sign in 3, and was off by 0.45 eV (55%) on average. One reference was measured in supercritical CO₂, and one is our slope through two measured rates. No barrier of a metal precursor, or on a nitride, was checked. As a rough test of energies, one molecule's ligand exchanges in r²SCAN+rVV10 released this share of a whole cycle's measured heat, which includes the film's condensation: 72% for Al₂O₃. These checks, and any counts of repeated searches, are from calculations in our DFT code, another code. On our DFT code's structures for 81 cases, VASP's barriers and energies differed from that code's by a mean 0.016 eV in r²SCAN+rVV10 (1.4% of their mean size), by 0.009 eV or less in HSE06-D3(BJ) and RPBE (under 1%), and by 0.031 eV in rev-vdW-DF2 (3%). In the 38 quickest of 64 cases that were repeated whole, r²SCAN+rVV10's values differed by a median 0.013 eV (1%). But three of those searches ended with another path or site, and had values up to fourfold, or 1.5 eV, apart. RPBE has no dispersion term, so can put a state that dispersion binds, as it does a large adsorbed molecule, far too high. The methods' agreement is therefore also counted without it. A value “on a cluster” is a hybrid's on the slab, corrected to the named method on a cluster that is cut from it, and so isn't independent of that hybrid's."], "members": [{"member": "Sn", "r²SCAN+rVV10": 0.48, "HSE06-D3(BJ)": 0.53, "rev-vdW-DF2": 0.46, "RPBE": 0.64, "ωB97M-V on a cluster": 0.68}, {"member": "Ti", "r²SCAN+rVV10": 0.58, "HSE06-D3(BJ)": 0.6, "rev-vdW-DF2": 0.6, "RPBE": 1.25, "ωB97M-V on a cluster": 0.68}, {"member": "Zr", "r²SCAN+rVV10": 0.42, "HSE06-D3(BJ)": 0.45, "rev-vdW-DF2": 0.42, "RPBE": 0.55, "ωB97M-V on a cluster": 0.56}], "agreement": {"margin": 0.03, "all methods but RPBE and ωB97M-V on a cluster": {"on_each_member's_sign": {"agree": 3, "disagree": 0}, "on_each_pair's_order": {"agree": 3, "disagree": 0}}, "all methods": {"on_each_member's_sign": {"agree": 3, "disagree": 0}, "on_each_pair's_order": {"agree": 2, "disagree": 0, "too_close_to_tell": 1}}, "HSE06-D3(BJ) against r²SCAN+rVV10": {"on_each_member's_sign": {"agree": 3, "disagree": 0}, "on_each_pair's_order": {"agree": 3, "disagree": 0}, "mean_difference": 0.0333, "mean_absolute_difference_as_percent_of_the_mean_size": 6.8, "mean_absolute_difference_in_changes_between_members_as_percent_of_their_mean_size": 18.8}, "rev-vdW-DF2 against r²SCAN+rVV10": {"on_each_member's_sign": {"agree": 3, "disagree": 0}, "on_each_pair's_order": {"agree": 3, "disagree": 0}, "mean_difference": 0.0, "mean_absolute_difference_as_percent_of_the_mean_size": 2.7, "mean_absolute_difference_in_changes_between_members_as_percent_of_their_mean_size": 25.0}, "RPBE against r²SCAN+rVV10": {"on_each_member's_sign": {"agree": 3, "disagree": 0}, "on_each_pair's_order": {"agree": 3, "disagree": 0}, "mean_difference": 0.32, "mean_absolute_difference_as_percent_of_the_mean_size": 64.9, "mean_absolute_difference_in_changes_between_members_as_percent_of_their_mean_size": 337.5}, "ωB97M-V on a cluster against r²SCAN+rVV10": {"on_each_member's_sign": {"agree": 3, "disagree": 0}, "on_each_pair's_order": {"agree": 2, "disagree": 0, "too_close_to_tell": 1}, "mean_difference": 0.147, "mean_absolute_difference_as_percent_of_the_mean_size": 29.7, "mean_absolute_difference_in_changes_between_members_as_percent_of_their_mean_size": 62.5}}}, {"quantity": "the largest rise on the whole way from the reactants to the products, any desorption included, in eV", "methods_and_checks": ["Plane-wave PAW DFT on slabs in VASP 6.6.1, with no zero-point terms. A learned potential proposed the structures, r²SCAN+rVV10 converged them, and any other method is a single point on those. This sort of step missed our check against measurements. Against 4 measured apparent activation energies, of silanes with silica's OH and of water with Al–CH₃, with zero-point terms added, r²SCAN+rVV10 was off by 0.27 eV on average (31% of their mean size), and too low in 2. On the same structures the error was 0.26 eV (30%) in HSE06-D3(BJ), 0.28 eV (33%) in rev-vdW-DF2, 0.48 eV (56%) in RPBE. Of 5 differences over 0.3 eV between those cases, r²SCAN+rVV10 had the right sign in 3, and was off by 0.45 eV (55%) on average. One reference was measured in supercritical CO₂, and one is our slope through two measured rates. No barrier of a metal precursor, or on a nitride, was checked. As a rough test of energies, one molecule's ligand exchanges in r²SCAN+rVV10 released this share of a whole cycle's measured heat, which includes the film's condensation: 72% for Al₂O₃. These checks, and any counts of repeated searches, are from calculations in our DFT code, another code. On our DFT code's structures for 81 cases, VASP's barriers and energies differed from that code's by a mean 0.016 eV in r²SCAN+rVV10 (1.4% of their mean size), by 0.009 eV or less in HSE06-D3(BJ) and RPBE (under 1%), and by 0.031 eV in rev-vdW-DF2 (3%). In the 38 quickest of 64 cases that were repeated whole, r²SCAN+rVV10's values differed by a median 0.013 eV (1%). But three of those searches ended with another path or site, and had values up to fourfold, or 1.5 eV, apart. RPBE has no dispersion term, so can put a state that dispersion binds, as it does a large adsorbed molecule, far too high. The methods' agreement is therefore also counted without it. A value “on a cluster” is a hybrid's on the slab, corrected to the named method on a cluster that is cut from it, and so isn't independent of that hybrid's."], "members": [{"member": "Sn", "r²SCAN+rVV10": 0.48, "HSE06-D3(BJ)": 0.53, "rev-vdW-DF2": 0.46, "RPBE": 1.36, "ωB97M-V on a cluster": 0.68}, {"member": "Ti", "r²SCAN+rVV10": 0.58, "HSE06-D3(BJ)": 0.6, "rev-vdW-DF2": 0.6, "RPBE": 1.79, "ωB97M-V on a cluster": 0.68}, {"member": "Zr", "r²SCAN+rVV10": 0.71, "HSE06-D3(BJ)": 0.57, "rev-vdW-DF2": 0.61, "RPBE": 1.26, "ωB97M-V on a cluster": 0.7}], "agreement": {"margin": 0.03, "all methods but RPBE and ωB97M-V on a cluster": {"on_each_member's_sign": {"agree": 3, "disagree": 0}, "on_each_pair's_order": {"agree": 2, "disagree": 0, "too_close_to_tell": 1}}, "all methods": {"on_each_member's_sign": {"agree": 3, "disagree": 0}, "on_each_pair's_order": {"agree": 0, "disagree": 2, "too_close_to_tell": 1}}, "HSE06-D3(BJ) against r²SCAN+rVV10": {"on_each_member's_sign": {"agree": 3, "disagree": 0}, "on_each_pair's_order": {"agree": 2, "disagree": 0, "too_close_to_tell": 1}, "mean_difference": -0.0233, "mean_absolute_difference_as_percent_of_the_mean_size": 11.9, "mean_absolute_difference_in_changes_between_members_as_percent_of_their_mean_size": 82.6}, "rev-vdW-DF2 against r²SCAN+rVV10": {"on_each_member's_sign": {"agree": 3, "disagree": 0}, "on_each_pair's_order": {"agree": 2, "disagree": 0, "too_close_to_tell": 1}, "mean_difference": -0.0333, "mean_absolute_difference_as_percent_of_the_mean_size": 7.9, "mean_absolute_difference_in_changes_between_members_as_percent_of_their_mean_size": 52.2}, "RPBE against r²SCAN+rVV10": {"on_each_member's_sign": {"agree": 3, "disagree": 0}, "on_each_pair's_order": {"agree": 1, "disagree": 2}, "mean_difference": 0.88, "mean_absolute_difference_as_percent_of_the_mean_size": 149.2, "mean_absolute_difference_in_changes_between_members_as_percent_of_their_mean_size": 287.0}, "ωB97M-V on a cluster against r²SCAN+rVV10": {"on_each_member's_sign": {"agree": 3, "disagree": 0}, "on_each_pair's_order": {"agree": 0, "disagree": 0, "too_close_to_tell": 3}, "mean_difference": 0.0967, "mean_absolute_difference_as_percent_of_the_mean_size": 17.5, "mean_absolute_difference_in_changes_between_members_as_percent_of_their_mean_size": 91.3}}}, {"quantity": "the saddle's energy from the gas, in eV", "methods_and_checks": ["Plane-wave PAW DFT on slabs in VASP 6.6.1, with no zero-point terms. A learned potential proposed the structures, r²SCAN+rVV10 converged them, and any other method is a single point on those. This sort of step missed our check against measurements. Against 4 measured apparent activation energies, of silanes with silica's OH and of water with Al–CH₃, with zero-point terms added, r²SCAN+rVV10 was off by 0.27 eV on average (31% of their mean size), and too low in 2. On the same structures the error was 0.26 eV (30%) in HSE06-D3(BJ), 0.28 eV (33%) in rev-vdW-DF2, 0.48 eV (56%) in RPBE. Of 5 differences over 0.3 eV between those cases, r²SCAN+rVV10 had the right sign in 3, and was off by 0.45 eV (55%) on average. One reference was measured in supercritical CO₂, and one is our slope through two measured rates. No barrier of a metal precursor, or on a nitride, was checked. As a rough test of energies, one molecule's ligand exchanges in r²SCAN+rVV10 released this share of a whole cycle's measured heat, which includes the film's condensation: 72% for Al₂O₃. These checks, and any counts of repeated searches, are from calculations in our DFT code, another code. On our DFT code's structures for 81 cases, VASP's barriers and energies differed from that code's by a mean 0.016 eV in r²SCAN+rVV10 (1.4% of their mean size), by 0.009 eV or less in HSE06-D3(BJ) and RPBE (under 1%), and by 0.031 eV in rev-vdW-DF2 (3%). In the 38 quickest of 64 cases that were repeated whole, r²SCAN+rVV10's values differed by a median 0.013 eV (1%). But three of those searches ended with another path or site, and had values up to fourfold, or 1.5 eV, apart. RPBE has no dispersion term, so can put a state that dispersion binds, as it does a large adsorbed molecule, far too high. The methods' agreement is therefore also counted without it. A value “on a cluster” is a hybrid's on the slab, corrected to the named method on a cluster that is cut from it, and so isn't independent of that hybrid's."], "members": [{"member": "Sn", "r²SCAN+rVV10": -0.4, "HSE06-D3(BJ)": -0.35, "rev-vdW-DF2": -0.37, "RPBE": 1.36, "ωB97M-V on a cluster": -0.24}, {"member": "Ti", "r²SCAN+rVV10": -0.14, "HSE06-D3(BJ)": -0.14, "rev-vdW-DF2": -0.06, "RPBE": 1.79, "ωB97M-V on a cluster": -0.05}, {"member": "Zr", "r²SCAN+rVV10": -0.58, "HSE06-D3(BJ)": -0.59, "rev-vdW-DF2": -0.51, "RPBE": 1.26, "ωB97M-V on a cluster": -0.52}], "agreement": {"margin": 0.03, "all methods but RPBE and ωB97M-V on a cluster": {"on_each_member's_sign": {"agree": 3, "disagree": 0}, "on_each_pair's_order": {"agree": 3, "disagree": 0}}, "all methods": {"on_each_member's_sign": {"agree": 0, "disagree": 3}, "on_each_pair's_order": {"agree": 3, "disagree": 0}}, "HSE06-D3(BJ) against r²SCAN+rVV10": {"on_each_member's_sign": {"agree": 3, "disagree": 0}, "on_each_pair's_order": {"agree": 3, "disagree": 0}, "mean_difference": 0.0133, "mean_absolute_difference_as_percent_of_the_mean_size": 5.4, "mean_absolute_difference_in_changes_between_members_as_percent_of_their_mean_size": 13.6}, "rev-vdW-DF2 against r²SCAN+rVV10": {"on_each_member's_sign": {"agree": 3, "disagree": 0}, "on_each_pair's_order": {"agree": 3, "disagree": 0}, "mean_difference": 0.06, "mean_absolute_difference_as_percent_of_the_mean_size": 16.1, "mean_absolute_difference_in_changes_between_members_as_percent_of_their_mean_size": 11.4}, "RPBE against r²SCAN+rVV10": {"on_each_member's_sign": {"agree": 0, "disagree": 3}, "on_each_pair's_order": {"agree": 3, "disagree": 0}, "mean_difference": 1.84, "mean_absolute_difference_as_percent_of_the_mean_size": 493.8, "mean_absolute_difference_in_changes_between_members_as_percent_of_their_mean_size": 38.6}, "ωB97M-V on a cluster against r²SCAN+rVV10": {"on_each_member's_sign": {"agree": 3, "disagree": 0}, "on_each_pair's_order": {"agree": 3, "disagree": 0}, "mean_difference": 0.103, "mean_absolute_difference_as_percent_of_the_mean_size": 27.7, "mean_absolute_difference_in_changes_between_members_as_percent_of_their_mean_size": 22.7}}}, {"quantity": "the adsorption energy, in eV", "methods_and_checks": ["Plane-wave PAW DFT on slabs in VASP 6.6.1, with no zero-point terms. A learned potential proposed the structures, r²SCAN+rVV10 converged them, and any other method is a single point on those. This sort of step missed our check against measurements. Against 4 measured apparent activation energies, of silanes with silica's OH and of water with Al–CH₃, with zero-point terms added, r²SCAN+rVV10 was off by 0.27 eV on average (31% of their mean size), and too low in 2. On the same structures the error was 0.26 eV (30%) in HSE06-D3(BJ), 0.28 eV (33%) in rev-vdW-DF2, 0.48 eV (56%) in RPBE. Of 5 differences over 0.3 eV between those cases, r²SCAN+rVV10 had the right sign in 3, and was off by 0.45 eV (55%) on average. One reference was measured in supercritical CO₂, and one is our slope through two measured rates. No barrier of a metal precursor, or on a nitride, was checked. As a rough test of energies, one molecule's ligand exchanges in r²SCAN+rVV10 released this share of a whole cycle's measured heat, which includes the film's condensation: 72% for Al₂O₃. These checks, and any counts of repeated searches, are from calculations in our DFT code, another code. On our DFT code's structures for 81 cases, VASP's barriers and energies differed from that code's by a mean 0.016 eV in r²SCAN+rVV10 (1.4% of their mean size), by 0.009 eV or less in HSE06-D3(BJ) and RPBE (under 1%), and by 0.031 eV in rev-vdW-DF2 (3%). In the 38 quickest of 64 cases that were repeated whole, r²SCAN+rVV10's values differed by a median 0.013 eV (1%). But three of those searches ended with another path or site, and had values up to fourfold, or 1.5 eV, apart. RPBE has no dispersion term, so can put a state that dispersion binds, as it does a large adsorbed molecule, far too high. The methods' agreement is therefore also counted without it. A value “on a cluster” is a hybrid's on the slab, corrected to the named method on a cluster that is cut from it, and so isn't independent of that hybrid's."], "members": [{"member": "Sn", "r²SCAN+rVV10": -0.88, "HSE06-D3(BJ)": -0.88, "rev-vdW-DF2": -0.82, "RPBE": 0.73, "ωB97M-V on a cluster": -0.92}, {"member": "Ti", "r²SCAN+rVV10": -0.73, "HSE06-D3(BJ)": -0.75, "rev-vdW-DF2": -0.66, "RPBE": 0.54, "ωB97M-V on a cluster": -0.73}, {"member": "Zr", "r²SCAN+rVV10": -0.99, "HSE06-D3(BJ)": -1.04, "rev-vdW-DF2": -0.93, "RPBE": 0.7, "ωB97M-V on a cluster": -1.07}], "agreement": {"margin": 0.03, "all methods but RPBE and ωB97M-V on a cluster": {"on_each_member's_sign": {"agree": 3, "disagree": 0}, "on_each_pair's_order": {"agree": 3, "disagree": 0}}, "all methods": {"on_each_member's_sign": {"agree": 0, "disagree": 3}, "on_each_pair's_order": {"agree": 0, "disagree": 2, "too_close_to_tell": 1}}, "HSE06-D3(BJ) against r²SCAN+rVV10": {"on_each_member's_sign": {"agree": 3, "disagree": 0}, "on_each_pair's_order": {"agree": 3, "disagree": 0}, "mean_difference": -0.0233, "mean_absolute_difference_as_percent_of_the_mean_size": 2.7, "mean_absolute_difference_in_changes_between_members_as_percent_of_their_mean_size": 19.2}, "rev-vdW-DF2 against r²SCAN+rVV10": {"on_each_member's_sign": {"agree": 3, "disagree": 0}, "on_each_pair's_order": {"agree": 3, "disagree": 0}, "mean_difference": 0.0633, "mean_absolute_difference_as_percent_of_the_mean_size": 7.3, "mean_absolute_difference_in_changes_between_members_as_percent_of_their_mean_size": 3.8}, "RPBE against r²SCAN+rVV10": {"on_each_member's_sign": {"agree": 0, "disagree": 3}, "on_each_pair's_order": {"agree": 0, "disagree": 2, "too_close_to_tell": 1}, "mean_difference": 1.52, "mean_absolute_difference_as_percent_of_the_mean_size": 175.8, "mean_absolute_difference_in_changes_between_members_as_percent_of_their_mean_size": 161.5}, "ωB97M-V on a cluster against r²SCAN+rVV10": {"on_each_member's_sign": {"agree": 3, "disagree": 0}, "on_each_pair's_order": {"agree": 3, "disagree": 0}, "mean_difference": -0.04, "mean_absolute_difference_as_percent_of_the_mean_size": 4.6, "mean_absolute_difference_in_changes_between_members_as_percent_of_their_mean_size": 30.8}}}, {"quantity": "the reaction energy, in eV", "methods_and_checks": ["Plane-wave PAW DFT on slabs in VASP 6.6.1, with no zero-point terms. A learned potential proposed the structures, r²SCAN+rVV10 converged them, and any other method is a single point on those. This sort of step missed our check against measurements. Against 4 measured apparent activation energies, of silanes with silica's OH and of water with Al–CH₃, with zero-point terms added, r²SCAN+rVV10 was off by 0.27 eV on average (31% of their mean size), and too low in 2. On the same structures the error was 0.26 eV (30%) in HSE06-D3(BJ), 0.28 eV (33%) in rev-vdW-DF2, 0.48 eV (56%) in RPBE. Of 5 differences over 0.3 eV between those cases, r²SCAN+rVV10 had the right sign in 3, and was off by 0.45 eV (55%) on average. One reference was measured in supercritical CO₂, and one is our slope through two measured rates. No barrier of a metal precursor, or on a nitride, was checked. As a rough test of energies, one molecule's ligand exchanges in r²SCAN+rVV10 released this share of a whole cycle's measured heat, which includes the film's condensation: 72% for Al₂O₃. These checks, and any counts of repeated searches, are from calculations in our DFT code, another code. On our DFT code's structures for 81 cases, VASP's barriers and energies differed from that code's by a mean 0.016 eV in r²SCAN+rVV10 (1.4% of their mean size), by 0.009 eV or less in HSE06-D3(BJ) and RPBE (under 1%), and by 0.031 eV in rev-vdW-DF2 (3%). In the 38 quickest of 64 cases that were repeated whole, r²SCAN+rVV10's values differed by a median 0.013 eV (1%). But three of those searches ended with another path or site, and had values up to fourfold, or 1.5 eV, apart. RPBE has no dispersion term, so can put a state that dispersion binds, as it does a large adsorbed molecule, far too high. The methods' agreement is therefore also counted without it. A value “on a cluster” is a hybrid's on the slab, corrected to the named method on a cluster that is cut from it, and so isn't independent of that hybrid's."], "members": [{"member": "Sn", "r²SCAN+rVV10": -0.72, "HSE06-D3(BJ)": -0.86, "rev-vdW-DF2": -0.7, "RPBE": 0.08}, {"member": "Ti", "r²SCAN+rVV10": -0.55, "HSE06-D3(BJ)": -0.67, "rev-vdW-DF2": -0.5, "RPBE": 0.25, "ωB97M-V on a cluster": -0.65}, {"member": "Zr", "r²SCAN+rVV10": -0.79, "HSE06-D3(BJ)": -0.91, "rev-vdW-DF2": -0.73, "RPBE": 0.19}], "agreement": {"margin": 0.03, "all methods but RPBE and ωB97M-V on a cluster": {"on_each_member's_sign": {"agree": 3, "disagree": 0}, "on_each_pair's_order": {"agree": 2, "disagree": 0, "too_close_to_tell": 1}}, "all methods": {"on_each_member's_sign": {"agree": 0, "disagree": 3}, "on_each_pair's_order": {"agree": 2, "disagree": 1}}, "HSE06-D3(BJ) against r²SCAN+rVV10": {"on_each_member's_sign": {"agree": 3, "disagree": 0}, "on_each_pair's_order": {"agree": 3, "disagree": 0}, "mean_difference": -0.127, "mean_absolute_difference_as_percent_of_the_mean_size": 18.4, "mean_absolute_difference_in_changes_between_members_as_percent_of_their_mean_size": 8.3}, "rev-vdW-DF2 against r²SCAN+rVV10": {"on_each_member's_sign": {"agree": 3, "disagree": 0}, "on_each_pair's_order": {"agree": 2, "disagree": 0, "too_close_to_tell": 1}, "mean_difference": 0.0433, "mean_absolute_difference_as_percent_of_the_mean_size": 6.3, "mean_absolute_difference_in_changes_between_members_as_percent_of_their_mean_size": 16.7}, "RPBE against r²SCAN+rVV10": {"on_each_member's_sign": {"agree": 0, "disagree": 3}, "on_each_pair's_order": {"agree": 2, "disagree": 1}, "mean_difference": 0.86, "mean_absolute_difference_as_percent_of_the_mean_size": 125.2, "mean_absolute_difference_in_changes_between_members_as_percent_of_their_mean_size": 75.0}}}]}